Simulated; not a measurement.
{"formula": "AgGaGeS4", "space_group": "I-4", "property": "refractive index and optical absorption", "method": {"name": "r²SCAN by independent particles, moved to HSE06's gap, without excitons, local fields, phonons or spin–orbit coupling", "program": "dft", "known_error": "In our tests on 54 crystals with direct gaps over 1.2 eV, it missed the refractive index measured below the gap by 3% on average, while Abbe numbers were about a quarter too high, and absorption near the edge was often only half the measured."}, "notes": ["The onsets share the error of HSE06's gap. In our tests on 80 compounds of Cu or Ag, HSE06 missed the measured gap by 0.35 eV on average, and was usually too narrow.", "The remaining notes are on the crystal's structure and ground state.", "r²SCAN puts Cu's and Ag's filled d levels too high, so such a compound's gap is typically 0.6 to 1.1 eV too narrow, and can close."], "caution": "The crystal's structure or ground state is in some doubt; see the notes after the results.", "structure": {"cell": {"a": 5.737, "c": 9.675}, "sites": [["Ag", "2a", 0, 0, 0], ["Ga", "2b", 0, 0, 0.5], ["Ge", "2c", 0, 0.5, 0.25], ["S", "8g", 0.2187, 0.2435, 0.3646]], "relaxed_in": "r²SCAN", "starting_structure": "a calculated one from the Alexandria database"}, "values": {"refractive_index_at_long_wavelengths": 2.38, "electronic_permittivity": 5.68, "refractive_index_at_589_nm": 2.51, "refractive_index_at_589_nm_by_polarisation": {"across c": 2.53, "along c": 2.47}, "birefringence_at_long_wavelengths": 0.059, "birefringence_at_589_nm": 0.059, "abbe_number": 14, "onset_of_direct_absorption_at_1_per_μm_eV": 3.29, "onset_above_band_gap_eV": 0.21, "onset_of_direct_absorption_at_10_per_μm_eV": 3.56, "direct_absorption_at_589_nm_per_μm": 0, "efficiency_of_an_ideal_solar_cell_0.5_μm_thick_by_direct_absorption_percent": 2.2}, "ground_state": {"method": "r²SCAN", "program": "dft", "energy_above_hull_meV_per_atom": 0, "magnetic_order": "none"}, "notes_on_the_results": {"notes": ["Every transition is moved up by 0.68 eV, which makes the least direct gap 3.24 eV, as in HSE06. The band gap in HSE06 is 3.07 eV, and without phonons nothing is absorbed between the two.", "The transition across r²SCAN's least direct gap, at Γ, is allowed: its Kane energy 2|p|²/m is 2.08 eV, as a mean over polarisations (0.00 across c and 6.2 along c). Another strong transition lies only 0.05 eV higher, and isn't counted.", "The polarisations' onsets lie close together: their spread, from where one reaches 1 per μm to where all do, is 0.05 eV.", "Up to 10 eV, the mean ε₂, smoothed, has peaks of 6.5 at 4.9 eV, 9.5 at 6.3 eV and 8.3 at 7.9 eV.", "Sunlight (AM1.5G) offers 1.5 mA/cm² above the band gap of 3.07 eV, of which a film 500 nm thick on a mirror, with no reflection at its front, absorbs 0.9 by direct transitions. With only the radiative loss of a perfect absorber with that gap, a film's efficiency would be 2.2%.", "The remaining notes are on the crystal's structure and ground state.", "Learned potentials relaxed some other structures of this formula and put them higher, and DFT didn't calculate them, so one may still be lower."]}, "run_times": {"this_property": ["HSE06 single point with band energies (7 atoms, 4×4×4 k-mesh, bands at 3 k-points): 18 s on 16 vCPUs (AMD EPYC).", "r²SCAN single point with independent-particle optics, 2 runs (7 atoms, 5×5×5 k-mesh): 9 s (1 k-point for the optics, 15 empty bands) and 74 s (31 empty bands) on 4 vCPUs (AMD EPYC).", "Together these used 10 vCPU-minutes."]}}